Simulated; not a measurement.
{"formula": "Sc3MnAl3Sn2", "space_group": "P-62m", "property": "plasma frequency and Fermi velocity", "method": {"name": "r²SCAN", "program": "The DFT code and BoltzTraP2 26.3.1", "known_error": "In our tests on 28 metals, its plasma frequencies missed the measured ones by 13% in the median and were mostly too high, most of all in the magnets Fe and FeSn, at 1.7 and 2.6 times the measured."}, "notes": ["BoltzTraP2 interpolated the bands from 126 irreducible k-points. The sums over the Fermi surface are at 300 K, without spin–orbit coupling. The plasma frequency is Drude's, unscreened. All electrons are taken to have one mean free path λ, which isn't calculated. Correlations that make electrons heavier are left out.", "These are the figures of the magnetic order that is given, and can change much with that order.", "The remaining notes are on the crystal's structure and ground state.", "r²SCAN can give a metal moments that are too large, or that the real one lacks, and can choose the wrong order."], "structure": {"cell": {"a": 7.024, "c": 4.132}, "sites": [["Sc", "3f", 0.3987, 0, 0], ["Mn", "1a", 0, 0, 0], ["Al", "3g", 0.7725, 0, 0.5], ["Sn", "2d", "1/3", "2/3", 0.5]], "relaxed_in": "r²SCAN", "starting_structure": "a calculated one from the Alexandria database"}, "values": {"plasma_frequency_eV": 2.1, "rms_fermi_velocity_1e5_m_per_s": 2.29, "resistivity_times_mean_free_path_1e-16_ohm_m2": 29.0, "lowest_plasma_frequency_eV": 1.88, "highest_plasma_frequency_eV": 2.49, "resistivity_times_mean_free_path_along_best_axis_1e-16_ohm_m2": 22.5, "resistivity_times_mean_free_path_along_worst_axis_1e-16_ohm_m2": 34.0}, "ground_state": {"method": "r²SCAN", "program": "dft", "energy_above_hull_meV_per_atom": 59, "magnetic_order": "antiferromagnetic"}, "notes_on_the_results": {"notes": ["The plasma frequency is 1.88 eV in the ab plane and 2.49 along c, with a root mean square of 2.10. On their own k-mesh, these sums have 0.63 states per eV and atom at the Fermi level.", "The resistivity times λ is 34.0 × 10⁻¹⁶ Ω m² in the ab plane and 22.5 along c, with a harmonic mean of 29.0."]}, "run_times": {"this_property": ["r²SCAN single point with band energies, 5 runs (18 atoms, 294 k-points, spin-polarised): from 23 s (bands at 32 k-points) to 98 s (bands at 320 k-points) on 16 vCPUs (AMD EPYC), summing to 4.4 min.", "BoltzTraP2, band interpolation and Boltzmann transport, 3 runs (18 atoms, 16 bands): from 4 s (32 irreducible k-points) to 4 s (126 irreducible k-points) on 4 vCPUs (AMD EPYC), summing to 12 s.", "Together these used 71 vCPU-minutes."]}}